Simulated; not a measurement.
{"formula": "YbBr2", "space_group": "Pbca", "property": "band gap", "method": {"name": "HSE06, without phonons or spin–orbit coupling, but for the values that name the coupling", "program": "dft", "known_error": "In our tests on two compounds of divalent ytterbium, HSE06's gap without spin–orbit coupling was 0.3 and 0.85 eV narrower than the measured one."}, "notes": ["The change that spin–orbit coupling makes to the gap is from HSE06 made self-consistent with it.", "HSE06's band edges weren't searched for again with the coupling, so its gap with that may really be narrower.", "HSE06 puts ytterbium's filled 4f levels too high, so a gap that starts from them is too narrow, and far too narrow with the coupling.", "Coordinates of k are in the reciprocal axes of the conventional cell.", "The remaining notes are on the crystal's structure and ground state.", "A real form can lie above another if it is made at high pressure or temperature. DFT can also misrank two forms, as r²SCAN puts rutile above anatase, and hcp Co above bcc.", "r²SCAN binds trivalent Yb too weakly, by about 0.6 eV for each Yb atom beyond its usual error, and divalent YbCl₂ by 0.4, in our tests against measurement.", "r²SCAN puts ytterbium's filled 4f states too high, so the real gap may be much wider than r²SCAN's."], "caution": "The crystal's structure or ground state is in some doubt; see the notes after the results.", "structure": {"cell": {"a": 6.985, "b": 13.496, "c": 7.279}, "sites": [["Yb", "8c", 0.223, 0.1097, 0.0517], ["Br", "8c", 0.0068, 0.0346, 0.7316], ["Br", "8c", 0.1615, 0.7039, 0.3918]], "relaxed_in": "r²SCAN+rVV10", "starting_structure": "a calculated one from the Materials Project"}, "values": {"band_gap_eV": 3.31, "gap_type": "direct", "valence_top_at": "Γ", "conduction_bottom_at": "Γ", "least_direct_gap_eV": 3.31, "band_gap_with_spin_orbit_eV": 2.69, "least_direct_gap_with_spin_orbit_eV": 2.69}, "ground_state": {"method": "r²SCAN+rVV10", "program": "dft", "energy_above_hull_meV_per_atom": 11, "band_gap_eV": 1.09, "band_gap_with_spin_orbit_eV": 0.57, "magnetic_order": "none"}, "notes_on_the_results": {"notes": ["The valence bands are as high at the zone-boundary point k = (0.5, 0, 0), to within 0.01 eV.", "The remaining notes are on the crystal's structure and ground state.", "The crystal lies 11 meV per atom above another structure of this formula, one built by analogy with a form of YbI₂, in space group P-3m1.", "The ground state's band edges weren't searched for again with spin–orbit coupling, so its gap with that may be too wide."]}, "run_times": {"this_property": ["HSE06 single point with band energies (24 atoms, 24 k-points, bands at 5 k-points): 5.0 min on 32 vCPUs (AMD EPYC).", "HSE06 single point (24 atoms, 8 k-points): 2.6 min on 16 vCPUs (AMD EPYC).", "HSE06+SOC single point (24 atoms, 8 k-points): 27 min on 32 vCPUs (AMD EPYC).", "Together these used 18 vCPU-hours."]}}